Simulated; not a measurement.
{"molecule": "Ti(SiH3)Cl3", "what": "The cross section and rate for the ionisation of trichloro(silyl)titanium by electrons, with its polarisability, in the gas", "formula": "H3Cl3SiTi", "ligands": {"SiH3": "silyl"}, "about": "Each species is calculated as one molecule in vacuum, in its lowest form found. Molecules are chosen to fill series, and some have never been made.", "series": ["The ions of M(SiH3)Cl3, in the gas", "The ions of TiCl3X, in the gas", "The ions of Ti(SiH3)X3, in the gas", "The ions of Ti(SiH3)₄₋ₙClₙ, in the gas"], "method": {"structure": "The lowest form found of the neutral, a singlet, from starts that the learned potential OrbMol-v2 proposed. It was relaxed in ωB97X-D3(BJ), in PySCF.", "cross_section": "The binary-encounter-Bethe (BEB) model of Kim and Rudd (Phys. Rev. A 50, 3954), a formula with no fitted constant, on the binding and kinetic energies of Hartree–Fock orbitals from PySCF 2.15.1. Those are in def2-TZVP. The level with the largest share (97%) of the orbital that ωB97X-D3(BJ)'s ion lacks is moved to ωB97M-V's vertical ionisation energy, as is any that lies above that, and the others keep Hartree–Fock's energies, which are often too deep. The rates depend strongly on those levels, so they're rougher than the peak. It's the total over all the ions that a collision gives, but leaves out excitation followed by autoionisation. Orbitals of like energies are listed together. Atoms beyond Ne have that basis uncontracted, and SBKJC core potentials, after Huo and Kim (Chem. Phys. Lett. 319, 576). Ionisation from those cores is left out.", "on_G₀W₀'s_levels": "The same sum, on ωB97X-D3(BJ)'s orbitals in that basis, with their binding energies from PySCF's G₀W₀ (density-fitted, by analytic continuation), and with no level moved. Each estimates a band of the photoelectron spectrum, without spin–orbit coupling, though beyond about 20 eV a real band often breaks up into satellites. Levels that DFT puts deeper than 40 eV only keep DFT's energies, and are marked so. A level's make-up is Löwdin's, in the free atoms' orbitals.", "dipole_and_polarisability": "ωB97M-V without its VV10 term, in PySCF, with all electrons in x2c-TZVPPall and diffuse functions. The polarisability is the electronic part alone, from the dipole in small static fields."}, "checks_against_measurements": ["On 1 measured peak cross section of a transition metal's compound, BEB on Hartree–Fock's levels is off by 0.30 Å² (2.0%), but that is too few to judge. BEB on G₀W₀'s levels is off by 9.7%.", "The rates, and the cross sections away from the peak, aren't checked.", "On 23 measured first photoelectron bands of transition metals' compounds (mostly closed shells), G₀W₀ is off by a mean of 0.25 eV (2.6%) and at most 0.7 eV, which passes the limit of 5% that was set beforehand. Their deeper levels aren't checked.", "On 16 measured polarisabilities (of hydrides, halides, three metallocenes and OsO4), ωB97M-V is off by a mean of 0.31 Å³ (3.6%), which passes the limit of 6% that was set beforehand, as do its trends. It had no case like this one, so this counts as unchecked."], "vertical_ionisation_energy_eV": {"ωB97M-V": 9.78, "PBE0-D3(BJ)": 9.53, "r²SCAN-D4": 9.38, "B2GP-PLYP-D3(BJ)": 9.6, "CCSD(T)": 9.72}, "Hartree–Fock_orbitals_[binding_eV,kinetic_eV,electrons]": [[11.1, 43.9, 2, "moved to the ionisation energy"], [12.7, 23.9, 2], [13.1, 22.0, 4], [13.6, 22.6, 6], [14.1, 16.0, 4], [14.4, 30.6, 4], [15.1, 27.0, 2], [20.1, 9.8, 2], [29.7, 16.1, 6], [53.4, 66.0, 6], [83.8, 37.5, 2]], "BEB_cross_section_Å²": {"10 eV": 0.0245, "12 eV": 0.259, "15 eV": 1.63, "20 eV": 5.8, "30 eV": 11.2, "50 eV": 15.4, "70 eV": 16.1, "100 eV": 15.5, "200 eV": 12.0, "500 eV": 6.95, "1000 eV": 4.18}, "its_peak": {"eV": 70, "Å²": 16.1}, "BEB_rate_coefficient_for_Maxwellian_electrons_m³_per_s": {"kT = 2 eV": {"value": 2.5e-16, "with_the_methods'_highest_and_lowest_ionisation_energies": [2.5e-16, 2.9e-16]}, "kT = 3 eV": {"value": 2.5e-15, "with_the_methods'_highest_and_lowest_ionisation_energies": [2.5e-15, 2.7e-15]}, "kT = 5 eV": {"value": 1.9e-14, "with_the_methods'_highest_and_lowest_ionisation_energies": [1.9e-14, 2e-14]}, "kT = 10 eV": {"value": 1.1e-13, "with_the_methods'_highest_and_lowest_ionisation_energies": [1.1e-13, 1.1e-13]}}, "on_G₀W₀'s_levels": {"G₀W₀_levels_[binding_eV,kinetic_eV,electrons,make-up]": [[9.8, 45.0, 2, "41% Ti 3d, 38% Si 3p"], [11.9, 24.3, 2, "100% Cl 3p"], [12.3, 21.5, 4, "60% Cl 3p, 25% H 1s"], [12.7, 23.6, 6, "92% Cl 3p"], [13.1, 17.8, 4, "32% H 1s, 32% Cl 3p"], [13.3, 34.0, 4, "78% Cl 3p"], [13.9, 27.6, 2, "84% Cl 3p"], [18.1, 9.6, 2, "52% Si 3s, 41% H 1s"], [24.8, 16.3, 6, "91% Cl 3s"], [46.2, 65.1, 6, "98% Ti 3p", "DFT's"], [71.5, 37.0, 2, "97% Ti 3s", "DFT's"]], "BEB_cross_section_Å²": {"10 eV": 0.0172, "12 eV": 0.251, "15 eV": 2.65, "20 eV": 7.31, "30 eV": 13.3, "50 eV": 17.5, "70 eV": 18.2, "100 eV": 17.3, "200 eV": 13.3, "500 eV": 7.65, "1000 eV": 4.59}, "its_peak": {"eV": 68, "Å²": 18.2}, "BEB_rate_coefficient_for_Maxwellian_electrons_m³_per_s": {"kT = 2 eV": 3.5e-16, "kT = 3 eV": 3.4e-15, "kT = 5 eV": 2.5e-14, "kT = 10 eV": 1.3e-13}, "agreement": "Its first level, at 9.84 eV, is 1% above ωB97M-V's vertical ionisation energy. Its peak is 13% above that on Hartree–Fock's levels, and its rate at kT = 3 eV is 34% above theirs."}, "in_ωB97M-V": {"dipole_moment_D": 0.26, "mean_polarisability_Å³": 16.6}, "atoms_in_ωB97X-D3(BJ)_Å": "Ti 0.000 0.000 0.000; Si -0.362 -2.077 -1.362; H -1.549 -2.792 -0.833; H -0.586 -1.683 -2.774; H 0.844 -2.931 -1.252; Cl -1.917 0.930 -0.406; Cl 0.293 -0.978 1.914; Cl 1.743 0.714 -1.076", "run_times": ["ωB97X-D3(BJ) relaxations of a neutral species, with its vibrations, and its single points in four functionals and with spin–orbit coupling, and its ions at that structure, its Hartree–Fock orbitals and its dipole in small fields, in PySCF (8 atoms): 854 s on 4 vCPUs (AMD EPYC).", "ωB97X-D3(BJ) single points of a neutral and its cation, with the neutral's Hartree–Fock orbitals and G0W0 levels, in PySCF (8 atoms): 153 s on 4 vCPUs (Intel Xeon)."]}